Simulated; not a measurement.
{"formula": "LiFeSi2O6", "space_group": "P2_1/c", "property": "altermagnetism and spin splitting", "method": {"name": "r²SCAN+U (U = 2.5 eV on Fe)", "program": "dft", "known_error": "Its classing of a given order agreed with a second analysis for all 137 antiferromagnets in our tests, so it is as sure as the calculated order and structure."}, "notes": ["The remaining notes are on the crystal's structure and ground state.", "In our tests on oxides, the gap in r²SCAN with a U missed measured ones by 0.5 eV on average, and was about as often too wide as too narrow.", "r²SCAN+U can choose the wrong magnetic order, or give one to a crystal that really has none."], "values": {"is_altermagnet": false, "largest_spin_moment_within_a_sphere_μB": 3.98, "best_other_order_less_best_altermagnet_meV_per_magnetic_atom": -3.6}, "structure": {"cell": {"a": 9.27, "b": 8.715, "c": 5.267, "beta": 102.19}, "sites": [["Li", "4e", 0.249, 0.002, 0.0143], ["Fe", "4e", 0.2502, 0.6467, 0.016], ["Si", "4e", 0.0484, 0.1612, 0.2684], ["Si", "4e", 0.4508, 0.1617, 0.7029], ["O", "4e", 0.1087, 0.2336, 0.0245], ["O", "4e", 0.1167, 0.5081, 0.8016], ["O", "4e", 0.1321, 0.6666, 0.2975], ["O", "4e", 0.3682, 0.6647, 0.733], ["O", "4e", 0.3762, 0.5014, 0.2348], ["O", "4e", 0.3957, 0.2206, 0.4042]], "relaxed_in": "r²SCAN+U (U = 2.5 eV on Fe)", "starting_structure": "a measured one from the Crystallography Open Database"}, "ground_state": {"method": "r²SCAN+U", "program": "dft", "energy_above_hull_meV_per_atom": 0, "magnetic_order": "antiferromagnetic"}, "notes_on_the_results": {"notes": ["In the calculated order, spins are parallel out to 3.19 Å, and opposed in 1/3 of the Fe–Fe pairs at 5.27 Å and in all at 5.32 Å. The real crystal's pattern can be another.", "It isn't an altermagnet, since an inversion takes one spin's atoms to the other's, which makes the two spins' bands the same at every k-point. Of the orders that were searched, the best altermagnet lies 3.6 meV per Fe higher. That compares the best order of each sort on the structure and k-points of the search's rougher runs, and so leaves out what each gains by relaxing."]}}